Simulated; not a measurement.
{"conductor": "Ir (fcc)", "boundary": "Σ9 (221)[1-10] symmetric tilt boundary", "disorientation_deg": 38.9, "guest": "N", "series": ["The resistance that guests add to the Σ9 (221)[1-10] symmetric tilt boundary of Ir (fcc)", "The resistance that N adds to conductors' grain boundaries"], "method": "Landauer transmission at zero bias between two semi-infinite perfect crystals, from plane-wave PAW DFT in our DFT code, in r²SCAN, PBEsol, LAK (the meta-GGA of Lebeda, Aschebrock and Kümmel) and PBEsol+SOC (with spin–orbit coupling), all on one structure. The junction's potential comes from a slab of 77 atoms, with about 15 Å or more of each crystal, k-points that span 38 Å or more, a Gaussian smearing of 0.1 eV and no search for lower electronic states. Each crystal's potential comes from a bulk run of its own. The plane waves fade out smoothly around 570 eV in r²SCAN, 480 eV in PBEsol, 570 eV in LAK and 480 eV in PBEsol+SOC. The conductance per area, G, is averaged over the electrons' energies at 300 K, with the atoms at rest, and is summed over 822 inequivalent k-points in r²SCAN, which the program refined. With G₁ and G₂ the perfect crystals' ballistic conductances, the specific resistance is 1/G − (1/G₁ + 1/G₂)/2, a formula that takes the arriving electrons' directions to be randomised. 1 fΩ m² is 10⁻¹⁵ Ω m². Those sizes and methods are of the cell with 4.51 guests per nm². The clean boundary has the same cutoffs, in its own repeat.", "structure_found_by": "The clean boundary is flat, ordered and at 0 K. 1,811 trials on interatomic potentials, ranked by the learned potential PET-MAD, proposed its forms. r²SCAN relaxed the best in a periodic bicrystal, whose boundaries are about 12 Å apart, and this is the lowest that ended soundly, or the simplest that ties with it. It was then set between two perfect crystals at r²SCAN's lattice, which were held at the offset of that bicrystal's grains, and r²SCAN relaxed the 20 Å between them again, in a slab with about 7 Å or more of each. At 1.13 guests per nm², a learned potential proposed the guest's sites, r²SCAN relaxed 8 of them, and the lowest sound one was taken. Each denser cell starts from that site in a smaller repeat, with no new search, so it needn't be the lowest form at its coverage, and whether it would form wasn't calculated. Every cell was relaxed as a bicrystal with guests at one of its two boundaries, whose grains could part and slide, and then between perfect crystals as the clean one was. The guests are an ordered array, and not a random one. The dilute guest had no moment over 0.1 μB, so no cell has spin.", "tests": "On 15 ordered grain boundaries in 11 conductors, 25 Å of each crystal in the slab changed the resistance by at most 0.5%. Relaxing a region about 10 Å thicker around each of those boundaries changed its resistance by at most 2%. As a second code, SIESTA with TBtrans repeated 200 of our smaller ordered boundaries in PBEsol, on the same structures and by the same formula. Of those, 95 had a guest, and 183 were drawn at random. It gave no result on 2 more. Our DFT code's whole resistance differed from SIESTA's by a median 1.3%, and by at most 20%. In seven null tests, in which the guest was the host's own atom in a shaken supercell, the resistance came within 1.5% of the clean boundary's, and our margin for a real change is twice that. Without the refined run, what the guests add in the main method moved by a median 0.2% of the clean boundary's resistance, and by at most 3%, in 51 cells of 19 cases. A null test at copper's coherent twin was then 3.6% off, so without that run the margin is 7% at a boundary that reflects under a tenth.", "lab_check": "We found no usable measurement of what a known amount of an impurity adds to a boundary's resistance. On elemental metals' clean boundaries this method missed its lab check, as in earlier studies, since real polycrystals resisted up to several times as much.", "the_dilute_site": {"about": "In r²SCAN, PBEsol and RPBE, on r²SCAN's structures, scaled to each method's lattice, at a fixed length and at 0 K. A negative energy favours the boundary over the guest's lowest site in the bulk. In 20 tests, twice the area moved such an energy by about 0.04 eV on average (3 to 6% of the mean size), and by 0.2 eV at most. The lab check above isn't of these energies.", "sort": "an added atom", "distance_from_the_boundary's_plane_A": 0.97, "segregation_energy_eV": {"r²SCAN": -1.14, "PBEsol": -1.39, "RPBE": -1.08}}, "by_coverage": [{"guests_per_nm2": 1.13, "guests'_spacing_along_their_rows_and_between_those_A": [9.8, 9.0], "doubts": ["Some of these results are doubtful; see the notes after them."], "results": {"r²SCAN": {"specific_resistance_fOhm_m2": 0.668, "conductance_per_fOhm_m2": 0.8485, "perfect_crystal's_ballistic_conductance_per_fOhm_m2": 1.96, "percent_of_channels_reflected": 56.7, "program's_estimate_of_the_k_sum's_error_in_the_conductance_percent": 0.9}, "PBEsol": {"specific_resistance_fOhm_m2": 0.646, "conductance_per_fOhm_m2": 0.8681, "perfect_crystal's_ballistic_conductance_per_fOhm_m2": 1.98, "percent_of_channels_reflected": 56.1, "program's_estimate_of_the_k_sum's_error_in_the_conductance_percent": 0.9}, "LAK": {"specific_resistance_fOhm_m2": 0.712, "conductance_per_fOhm_m2": 0.8123, "perfect_crystal's_ballistic_conductance_per_fOhm_m2": 1.93, "percent_of_channels_reflected": 57.8, "program's_estimate_of_the_k_sum's_error_in_the_conductance_percent": 0.8}, "PBEsol+SOC": {"specific_resistance_fOhm_m2": 0.697, "conductance_per_fOhm_m2": 0.8126, "perfect_crystal's_ballistic_conductance_per_fOhm_m2": 1.87, "percent_of_channels_reflected": 56.6, "program's_estimate_of_the_k_sum's_error_in_the_conductance_percent": 0.9}}, "clean_boundary's_specific_resistance_fOhm_m2": {"r²SCAN": 0.634, "PBEsol": 0.61, "LAK": 0.674, "PBEsol+SOC": 0.672}, "added_resistance_fOhm_m2": {"r²SCAN": 0.034, "PBEsol": 0.036, "LAK": 0.037, "PBEsol+SOC": 0.025}, "added_as_percent_of_the_clean": {"r²SCAN": 5, "PBEsol": 6, "LAK": 6, "PBEsol+SOC": 4}, "agreement": "All 4 methods with a value have it raise the resistance, by 4% to 6%.", "in_r²SCAN": {"guest's_neighbours_within_1.25_times_its_shortest_bonds_A": {"Ir": [2.04, 2.04, 2.04, 2.06, 2.09]}, "widening_over_the_clean_boundary_A": 0.04, "grains'_slide_from_the_start_A": 0.02, "largest_change_in_a_distance_under_3.5_A_from_the_start_A": 0.02, "guest's_Bader_charge_e": -0.9}, "notes_on_the_results": {"doubts": ["In r²SCAN and PBEsol and LAK and PBEsol+SOC this cell or the clean one lacks the second, refined self-consistent run, so their difference is less sure."]}}, {"guests_per_nm2": 2.25, "guests'_spacing_along_their_rows_and_between_those_A": [5.4, 8.2], "doubts": ["Some of these results are doubtful; see the notes after them."], "results": {"r²SCAN": {"specific_resistance_fOhm_m2": 0.684, "conductance_per_fOhm_m2": 0.8378, "perfect_crystal's_ballistic_conductance_per_fOhm_m2": 1.96, "percent_of_channels_reflected": 57.3, "program's_estimate_of_the_k_sum's_error_in_the_conductance_percent": 0.9}, "PBEsol": {"specific_resistance_fOhm_m2": 0.661, "conductance_per_fOhm_m2": 0.8569, "perfect_crystal's_ballistic_conductance_per_fOhm_m2": 1.98, "percent_of_channels_reflected": 56.6, "program's_estimate_of_the_k_sum's_error_in_the_conductance_percent": 0.8}, "LAK": {"specific_resistance_fOhm_m2": 0.727, "conductance_per_fOhm_m2": 0.8025, "perfect_crystal's_ballistic_conductance_per_fOhm_m2": 1.93, "percent_of_channels_reflected": 58.4, "program's_estimate_of_the_k_sum's_error_in_the_conductance_percent": 0.9}, "PBEsol+SOC": {"specific_resistance_fOhm_m2": 0.705, "conductance_per_fOhm_m2": 0.8069, "perfect_crystal's_ballistic_conductance_per_fOhm_m2": 1.87, "percent_of_channels_reflected": 56.9, "program's_estimate_of_the_k_sum's_error_in_the_conductance_percent": 0.9}}, "clean_boundary's_specific_resistance_fOhm_m2": {"r²SCAN": 0.634, "PBEsol": 0.61, "LAK": 0.674, "PBEsol+SOC": 0.672}, "added_resistance_fOhm_m2": {"r²SCAN": 0.05, "PBEsol": 0.051, "LAK": 0.053, "PBEsol+SOC": 0.033}, "added_as_percent_of_the_clean": {"r²SCAN": 8, "PBEsol": 8, "LAK": 8, "PBEsol+SOC": 5}, "agreement": "All 4 methods with a value have it raise the resistance, by 5% to 8%.", "in_r²SCAN": {"guest's_neighbours_within_1.25_times_its_shortest_bonds_A": {"Ir": [2.03, 2.04, 2.04, 2.07, 2.09]}, "widening_over_the_clean_boundary_A": 0.08, "grains'_slide_from_the_start_A": 0.06, "largest_change_in_a_distance_under_3.5_A_from_the_start_A": 0.17, "guest's_Bader_charge_e": -0.9}, "notes_on_the_results": {"doubts": ["In r²SCAN and PBEsol and LAK and PBEsol+SOC this cell or the clean one lacks the second, refined self-consistent run, so their difference is less sure."]}}, {"guests_per_nm2": 4.51, "guests'_spacing_along_their_rows_and_between_those_A": [2.7, 8.2], "doubts": ["Some of these results are doubtful; see the notes after them."], "results": {"r²SCAN": {"specific_resistance_fOhm_m2": 0.734, "conductance_per_fOhm_m2": 0.8029, "perfect_crystal's_ballistic_conductance_per_fOhm_m2": 1.95, "percent_of_channels_reflected": 58.9, "program's_estimate_of_the_k_sum's_error_in_the_conductance_percent": 0.8}, "PBEsol": {"specific_resistance_fOhm_m2": 0.71, "conductance_per_fOhm_m2": 0.822, "perfect_crystal's_ballistic_conductance_per_fOhm_m2": 1.97, "percent_of_channels_reflected": 58.4, "program's_estimate_of_the_k_sum's_error_in_the_conductance_percent": 0.8}, "LAK": {"specific_resistance_fOhm_m2": 0.772, "conductance_per_fOhm_m2": 0.7741, "perfect_crystal's_ballistic_conductance_per_fOhm_m2": 1.92, "percent_of_channels_reflected": 59.8, "program's_estimate_of_the_k_sum's_error_in_the_conductance_percent": 0.8}, "PBEsol+SOC": {"specific_resistance_fOhm_m2": 0.765, "conductance_per_fOhm_m2": 0.77, "perfect_crystal's_ballistic_conductance_per_fOhm_m2": 1.87, "percent_of_channels_reflected": 58.9, "program's_estimate_of_the_k_sum's_error_in_the_conductance_percent": 0.9}}, "clean_boundary's_specific_resistance_fOhm_m2": {"r²SCAN": 0.634, "PBEsol": 0.61, "LAK": 0.674, "PBEsol+SOC": 0.672}, "added_resistance_fOhm_m2": {"r²SCAN": 0.099, "PBEsol": 0.1, "LAK": 0.098, "PBEsol+SOC": 0.093}, "added_as_percent_of_the_clean": {"r²SCAN": 16, "PBEsol": 16, "LAK": 14, "PBEsol+SOC": 14}, "agreement": "All 4 methods with a value have it raise the resistance, by 14% to 16%.", "in_r²SCAN": {"guest's_neighbours_within_1.25_times_its_shortest_bonds_A": {"Ir": [2.06, 2.06, 2.06, 2.07, 2.09]}, "widening_over_the_clean_boundary_A": 0.16, "grains'_slide_from_the_start_A": 0.11, "largest_change_in_a_distance_under_3.5_A_from_the_start_A": 0.27, "guest's_Bader_charge_e": -0.88}, "notes_on_the_results": {"doubts": ["In r²SCAN and PBEsol and LAK and PBEsol+SOC this cell or the clean one lacks the second, refined self-consistent run, so their difference is less sure."]}}], "the_boundary": {"about": "In r²SCAN, for the clean boundary in the periodic bicrystal. A bond joins atoms within 3.28 Å. An atom is disturbed if its neighbours lie, as a root mean square, over a tenth of the shortest bond from their places in either grain.", "lattice_constants_A": [3.845, 3.845, 3.845], "energy_J_m2": 1.286, "excess_volume_A3_per_A2": 0.3, "repeat's_area_A2": 22.2, "the_boundary's_plane_is": "a glide plane", "disturbed_atoms_per_nm2": 36.1, "net_bonds_missing_per_nm2": 27.1, "shortest_distances_A": {"bicrystal": {"Ir–Ir": 2.56}, "bulk": {"Ir–Ir": 2.72}}}, "structure_at_4.51_guests_per_nm2": {"guest's_place_among_the_atoms_between_counted_from_0": 14, "repeat_in_the_plane_A": [[2.7188, 0.0, 0.0], [0.0, 8.1564, 0.0]], "lower_crystal": {"fills_the_heights_below_A": 2.711, "vectors_A": [[-2.7188, 0.0, 0.0], [0.0, -8.1564, 0.0], [1.3594, 2.2657, 0.6408]], "atoms_A": [["Ir", 0.679, 2.035, 6.235]]}, "atoms_between_A": [["Ir", 2.039, 7.018, 3.033], ["Ir", 0.679, 1.132, 3.664], ["Ir", 2.039, 3.39, 4.315], ["Ir", 0.679, 5.661, 4.956], ["Ir", 2.039, 7.934, 5.588], ["Ir", 0.679, 2.033, 6.255], ["Ir", 2.039, 4.312, 6.868], ["Ir", 0.679, 6.582, 7.516], ["Ir", 2.039, 0.679, 8.154], ["Ir", 0.679, 2.944, 8.777], ["Ir", 2.039, 5.211, 9.405], ["Ir", 0.679, 7.466, 10.162], ["Ir", 2.039, 1.639, 10.814], ["Ir", 0.679, 3.865, 11.286], ["N", 2.039, 7.91, 11.642], ["Ir", 2.039, 5.879, 12.15], ["Ir", 0.679, 2.165, 13.175], ["Ir", 2.039, 8.062, 13.706], ["Ir", 0.679, 5.747, 14.423], ["Ir", 2.039, 3.504, 15.035], ["Ir", 0.679, 1.243, 15.675], ["Ir", 2.039, 7.137, 16.31], ["Ir", 0.679, 4.874, 16.949], ["Ir", 2.039, 2.596, 17.591], ["Ir", 0.679, 0.322, 18.243], ["Ir", 2.039, 6.227, 18.88], ["Ir", 0.679, 3.96, 19.522], ["Ir", 2.039, 1.699, 20.144], ["Ir", 0.679, 7.585, 20.804], ["Ir", 2.039, 5.317, 21.438], ["Ir", 0.679, 3.043, 22.086]], "upper_crystal": {"fills_the_heights_above_A": 22.402, "vectors_A": [[2.7188, 0.0, 0.0], [0.0, 8.1564, 0.0], [-1.3594, -2.2657, 0.6408]], "atoms_A": [["Ir", 2.039, 6.221, 18.877]]}}, "run_times": ["r²SCAN relaxation between two leads, in our DFT code (52 atoms): 10 s on one H200.", "r²SCAN relaxation of a bicrystal and its third vector, in our DFT code, 4 runs (76 to 153 atoms): 44 to 275 s each on 32 vCPUs (AMD EPYC, AMD EPYC 9755).", "r²SCAN relaxation between two leads, in our DFT code, 3 runs (53 to 209 atoms): 92 to 772 s each on 32 vCPUs (AMD EPYC 9755, Intel Xeon).", "r²SCAN transmission in our DFT code, 3 runs (76 to 305 atoms): 50 to 338 s each on one H100.", "PBEsol transmission in our DFT code, 2 runs (77 to 305 atoms): 70 to 298 s each on one H100.", "LAK transmission in our DFT code, 3 runs (76 to 305 atoms): 53 to 367 s each on one H100.", "PBEsol+SOC transmission in our DFT code, 4 runs (76 to 305 atoms): 122 to 2,715 s each on one H100.", "PBEsol transmission in our DFT code, 2 runs (76 to 153 atoms): 608 to 1,384 s each on 32 vCPUs (AMD EPYC, AMD EPYC 9755).", "r²SCAN transmission in our DFT code (153 atoms): 3,735 s on 32 vCPUs (AMD EPYC 9755).", "LAK transmission in our DFT code (153 atoms): 7,473 s on 32 vCPUs (Intel Xeon).", "r²SCAN relaxation of a bicrystal and its third vector, in our DFT code, 2 runs (38 to 39 atoms): 33 to 152 s each on 16 vCPUs (Intel Xeon, Intel Xeon 6975P-C)."]}